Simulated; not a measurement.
{"formula": "Mn3Sb(PO4)4", "space_group": "Pm", "property": "Mössbauer parameters", "of": {"nucleus": "121Sb"}, "method": {"name": "r²SCAN", "program": "dft", "known_error": "In our tests its isomer shifts missed 16 measured ones by 0.5 mm/s on average, and its quadrupole couplings missed 83 measured ones of various elements, three of them Sb's, by 10% in the median."}, "notes": ["The parameters are for atoms at rest. Velocities are for the γ ray of 37.13 keV. They are calculated without the U, on the structure and in the magnetic order that r²SCAN+U gave. The coupling is eQVzz, for the ground level's tabulated quadrupole moment Q of −543 mb (Stone, IAEA, INDC(NDS)-0833, 2021).", "The hyperfine field rests on the calculated magnetic order, leaves out its orbital and dipolar parts, and isn't given as a value. At Sb in Pd₂MnSb it was 15% too large (Phys. Rev. C 13, OSTI 7362589).", "The isomer shift is against InSb, from the density at the nucleus by a straight line that is fitted to the measured shifts of 16 sites. In our tests that line put InSb itself at +0.47 mm/s, and not at zero. How well it ranks similar crystals hasn't been tested.", "Spin–orbit coupling is left out, which can move the gradients at and beside Sb. In our tests it moved some heavy elements' by next to nothing, and Bi's in Bi₂Se₃ by over half.", "The gradients are those of the magnetic state, whose order, uneven filling of the orbitals or slight distortion can give a site a gradient or an asymmetry that the structure's symmetry forbids.", "The remaining notes are on the crystal's structure and ground state.", "In our tests on oxides of divalent Mn or Ni, the gap in r²SCAN with a U was mostly too narrow, by up to 1.8 eV.", "r²SCAN+U can choose the wrong magnetic order, or give one to a crystal that really has none."], "caution": "Some of these results are doubtful; see the notes after them.", "structure": {"cell": {"a": 4.871, "b": 5.96, "c": 9.88, "beta": 89.39}, "sites": [["Mn", "1a", 0, 0, 0], ["Mn", "1a", 0.3376, 0, 0.5055], ["Mn", "1b", 0.5001, 0.5, 0.949], ["Sb", "1b", 0.8454, 0.5, 0.4316], ["P", "1a", 0.5473, 0, 0.821], ["P", "1a", 0.8225, 0, 0.3007], ["P", "1b", 0.0312, 0.5, 0.1299], ["P", "1b", 0.2633, 0.5, 0.6246], ["O", "1a", 0.1217, 0, 0.33], ["O", "1a", 0.2339, 0, 0.8508], ["O", "1a", 0.573, 0, 0.667], ["O", "1a", 0.749, 0, 0.1534], ["O", "1b", 0.1175, 0.5, 0.2881], ["O", "1b", 0.2457, 0.5, 0.7726], ["O", "1b", 0.5686, 0.5, 0.5759], ["O", "1b", 0.7239, 0.5, 0.1318], ["O", "2c", 0.1699, 0.2953, 0.0642], ["O", "2c", 0.1032, 0.305, 0.5496], ["O", "2c", 0.6935, 0.2021, 0.8861], ["O", "2c", 0.6721, 0.2058, 0.3765]], "relaxed_in": "r²SCAN+U (U = 1.7 eV on Mn)", "starting_structure": "a calculated one from the Materials Project"}, "values": {"sites": {"Sb": {"isomer_shift_mm_per_s": 7.24, "quadrupole_coupling_mm_per_s": -5.49, "Vzz_1e21_V_per_m2": 12.5, "asymmetry": 0.72, "Vzz_axis": "at 89° to its shortest bond (to O)", "contact_hyperfine_field_T": null}}}, "ground_state": {"method": "r²SCAN+U", "program": "dft", "energy_above_hull_meV_per_atom": 77, "magnetic_order": "antiferromagnetic"}, "notes_on_the_results": {"notes": ["At Sb the calculation gives a contact hyperfine field of size 17.9 T.", "By Löwdin's projections, Sb's valence shell holds 1.02 s and 1.66 p electrons, of which the p orbital along the axis of Vzz holds 0.53 electrons, and the two across it 0.56 each on average. These counts move charge from anions to cations, so they compare only between sites with like neighbours, and to about 0.03 electron. In our tests an imbalance of under 0.2 electron followed the gradient poorly. In a few test crystals an s electron was worth about −19 mm/s of shift, and a p electron +1.", "By the DFT code in r²SCAN the crystal is a metal, with moments of up to 4.14 μB, so these values are of another state than the DFT code's in r²SCAN+U.", "The remaining notes are on the crystal's structure and ground state.", "The crystal's relaxation moved far from the starting structure.", "The electrons with a U may settle in several states, and this is the lowest that a search found in this cell."]}, "run_times": {"this_property": ["r²SCAN single point, 3 runs (48 atoms, spin-polarised): from 2.0 min (18 k-points) to 6.4 min (168 k-points) on 16 vCPUs, summing to 13 min.", "r²SCAN single point with electric field gradients, 2 runs (48 atoms, spin-polarised): 2.0 min (90 k-points) and 4.8 min (180 k-points) on 16 vCPUs (AMD EPYC).", "Together these used 5.2 vCPU-hours."]}}